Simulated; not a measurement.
{"defect": "N in place of O", "place": "0.9 Å into the amorphous SiO₂ from interface 1, the Si face, (0001), of 4H-SiC under SiO₂", "stack": "SiO₂ on the polar faces of 4H-SiC", "series": ["N on the O site in a stack of SiO₂ on the polar faces of 4H-SiC, by its depth at interface 1, the Si face, (0001), of 4H-SiC under SiO₂"], "model": "The clean cell has 282 atoms and is 11.1 × 11.1 Å in the plane. It repeats 15 Å of 4H-SiC and 11 Å of amorphous SiO₂, with no vacuum. In the plane the 4H-SiC has r²SCAN's lattice constant (a = 3.078 Å). The film is one small, fully bonded network of about 2.2 g/cm³, which stands in for the glass. Interface 1 has 11 Si–O bonds to the film, with one C adatom on three Si. Interface 2 has eight C–Si and three C–O bonds to the film. The cell is one of 48 networks that were annealed by switching bonds under a model of springs, with eight H atoms on chosen sorts of site. The learned potential PET-MAD relaxed the lowest, and r²SCAN chose among eight for a low energy, a clean gap, a small field in the channel and a usual density. The cell was aged until 47 anneals and pushes with PET-MAD proposed nothing that r²SCAN put 0.01 eV lower. r²SCAN then relaxed its atoms and its period. A real interface has many local structures, and this is only one.", "method": "Plane-wave PAW DFT in our DFT code, with waves that fade out about a cutoff of 510 eV and end at 561, the one k-point (¼, ¼, ¼) and 0.01 eV of Gaussian smearing. The meta-GGA r²SCAN and the screened hybrid HSE06 each relaxed all the atoms, at a fixed lattice. The learned potential PET-MAD, which knows no charge, relaxed 48 starts near this site and proposed 11 forms. Rough neutral single points, and then the relaxed states' orbitals, suggested which charges could be stable with the Fermi level between about -1.6 and 4.7 eV on HSE06's scale below. No charge past ±4 was tried, nor past ±2 in a cell that differs from the clean one only by an O atom or an added H. r²SCAN relaxed the likeliest forms, and some that were built by rule, with the charge +3, +2, +1, 0 or −1. In each charge that it held, it also relaxed any new form among the lowest two that another learned potential found from those forms and 32 or more distortions. That search had two rounds, whose starts and forms are counted together, repeats included. The second had more and other distortions, and handed up to twice as many forms to r²SCAN. HSE06 relaxed the lowest of them and further starts, with the charge +3, +2, +1, 0 or −1. Each charge's lowest state was then solved again, in every functional, with a free spin and a search for lower electronic states. A charge counts only if it stays at the defect. Its periodic images are removed by this study's own solution of Komsa and Pasquarello's model, with a Gaussian charge and a fitted dipole between layers of calculated permittivity, lined up at the far atoms. As a check, HSE06 relaxed each state again in a cell of twice the area, without that search. A layer's band edges are calculated apart, in the same functional on a k-mesh, and lined up by the potential at its inner atoms. They are the bulk material's, and lack a thin layer's confinement, though a monolayer's are those of the lone sheet. A crystal's have r²SCAN's shift from spin–orbit coupling, which nothing else has, and a glass's lie in the tails of its bands. No energy has vibrations or temperature.", "known_errors": "Against 10 measured levels of dangling bonds at Si and SiC under SiO₂, HSE06 was 0.58 eV off on average (28% of the gap). That failed our check, as it did no better between like cases than predicting no change. On Si its +1/0 levels were on average 0.31 eV too low (28%), and its 0/−1 levels 0.13 eV too high (12%). On SiC those of a C adatom over a second-layer C, which may not be the measured centre, were 2.01 eV too high (62%). On the hollow site, which was tried afterwards, its +1/0 level was 0.43 eV too low (13%), and its 0/−1 level 0.92 eV too high (28%). Against 46 measured levels of main-group defects in bulk crystals, placed in the middle of such stacks' channels, HSE06 gave a value for 43, and was 0.13 eV off on average (7% of the gap). That missed our marks, but beat predicting no change between like cases. Against 24 measured levels of transition metals placed likewise, HSE06 was 0.18 eV off on average (13% of the gap). That passed our check. Against 9 measured levels in insulators, which are less surely assigned, HSE06 gave a value for 7, and was 0.54 eV off on average (8% of the insulator's calculated gap), mostly too low. That missed our marks, but beat predicting no change between like cases. Against 36 measured valence offsets at insulators, HSE06 was 0.73 eV off on average (36% of their size), mostly too low. That missed our marks, but beat predicting no change between like cases. HSE06's isotropic hyperfine couplings were a median of 22% from 9 measured ones. That missed our marks, but beat predicting no change between like cases. This stack's HSE06 barrier for holes from 4H-SiC into amorphous SiO₂, at its (0001) face, is 0.64 eV (23%) under the median of 4 laboratories' measurements, which span 1.1 eV. This stack's HSE06 barrier for electrons from the valence edge of 4H-SiC into amorphous SiO₂, at its (0001) face, is 0.72 eV (12%) under one laboratory's measurement. A 4×4 k-mesh moved r²SCAN's formation energies of seven defects by up to 0.03 eV (about 1%) in a stack on Si that is 12 Å wide, and a Si vacancy's by 0.18 eV (about 5%) in one of 11 Å. The search for forms had one round unless the method says two, and it can miss a lower one, above all in a glass. After one round, a harder search put some charge over 0.1 eV lower in r²SCAN in 18 of 70 random defects, by 0.55 eV on average (19% of those formation energies) and up to 1.3. After two, a third round did so in 8 of 50 others, by 0.47 eV on average (23% of those formation energies) and up to 1.0. A state with fewer than two unpaired electrons had our DFT code's light search for lower electronic states, and its standard one lowered none of 180 such states. In 139 defects, VASP's r²SCAN levels on the same structures differed by 0.02 eV on average (0.8% of the first layer's HSE06 gap).", "notes": ["In HSE06's charge +2 and +1 the defect's rebonding has left Si142 short of a bond, about 4 Å away and 3.7 Å into the 4H-SiC from interface 1, the Si face, (0001), of 4H-SiC under SiO₂. A carrier on such an atom counts as staying at the defect, but the place given and the model of the images don't follow it there. ", "A cell of twice the area moves HSE06's energy of charge +2 by +0.21 eV, so the values aren't converged to better than that.", "The defect may have further levels in its own layer's wider gap, since a charge whose orbital lies in the bands of 4H-SiC can't be kept on it here.", "At a level outside the gap of 4H-SiC, one of the two charges would in time give its carrier to those bands. It stays at the defect here, since this thin cell's gap is wider or its own atoms hold it."], "conventions": "Edges, levels and orbitals count from each functional's own valence edge of 4H-SiC, where that layer comes nearest to the defect. A formation energy has the Fermi level there, and exchanges atoms with N₂ molecules and O₂ molecules. Atoms keep their numbers in the clean stack. The near atoms' places count from the defect's centre, with z across the layers. Each is at its periodic image nearest that, so a bond may cross the cell's edge. An IAO charge is an atom's charge in our DFT code's intrinsic atomic orbitals. A distortion includes any shift of whole layers against each other, which so small a cell can exaggerate.", "the_site_in_the_clean_stack_in_HSE06": {"atoms": [{"atom": "O253", "bonds_angstrom": ["Si 1.600", "Si 1.620"], "bond_angles_degrees": [166.1], "iao_charge": -0.91}]}, "band_edges_eV": {"HSE06": {"4H-SiC": {"valence": 0.0, "conduction": 3.13}, "amorphous SiO₂": {"valence": -2.22, "conduction": 5.25}}, "HISS": {"4H-SiC": {"valence": 0.0, "conduction": 3.67}, "amorphous SiO₂": {"valence": -2.59, "conduction": 5.95}}, "TASK": {"4H-SiC": {"valence": 0.0, "conduction": 2.96}, "amorphous SiO₂": {"valence": -2.06, "conduction": 6.44}}, "r²SCAN": {"4H-SiC": {"valence": 0.0, "conduction": 2.6}, "amorphous SiO₂": {"valence": -1.8, "conduction": 4.56}}, "G₀W₀ from HSE06, in the bulk crystal, on HSE06's scale, with no like correction to the defect's levels": {"known_error": "G₀W₀'s edges aren't shown to be better than the hybrids'. It has no vertex terms or vibrations, its gap of Si is 1.41 eV, or 26% over the 1.12 measured at room temperature, and a start from r²SCAN made seven crystals' gaps 6 to 15% narrower.", "4H-SiC": {"valence": -0.68, "conduction": 3.01}}}, "lowest held charges as the Fermi level rises through the gap of 4H-SiC": {"HSE06": ["0", "−1"], "HISS": ["+1", "0", "−1"], "TASK": ["0", "−1"], "r²SCAN": ["0", "−1"]}, "charge_transition_levels": [{"charges": "+2/+1", "eV": {"HSE06": -0.31, "HISS": -0.15, "TASK": -0.53}, "against 4H-SiC": {"under the valence edge": ["HSE06", "HISS", "TASK"]}, "in_HSE06": {"both_charges_can_be_the_lowest": true, "mass_weighted_distortion_angstrom_root_u": 1.4, "from the edges of 4H-SiC, eV": {"over_valence": -0.31, "under_conduction": 3.45}, "from the edges of amorphous SiO₂, eV": {"over_valence": 1.91, "under_conduction": 5.56}, "at the fixed atoms of charge +2": {"vertical_level_eV": 0.41, "relaxation_energy_eV": 0.72}, "eV in a cell of twice the area": -0.43}}, {"charges": "+1/0", "eV": {"HSE06": -0.04, "HISS": 0.15, "TASK": -0.72, "r²SCAN": -0.56}, "against 4H-SiC": {"under the valence edge": ["HSE06", "TASK", "r²SCAN"], "in the gap": ["HISS"]}, "in_HSE06": {"both_charges_can_be_the_lowest": true, "mass_weighted_distortion_angstrom_root_u": 9.1, "that without the shift of the whole 4H-SiC against the rest": 8.0, "note": "The two charges differ in their bonds, so the distortion and any relaxation energy include that rebonding, which may have a barrier.", "from the edges of 4H-SiC, eV": {"over_valence": -0.04, "under_conduction": 3.17}, "from the edges of amorphous SiO₂, eV": {"over_valence": 2.18, "under_conduction": 5.29}, "eV in a cell of twice the area": -0.13}}, {"charges": "0/−1", "eV": {"HSE06": 1.1, "HISS": 1.48, "TASK": 0.61, "r²SCAN": 0.7}, "against 4H-SiC": {"in the gap": ["HSE06", "HISS", "TASK", "r²SCAN"]}, "in_HSE06": {"both_charges_can_be_the_lowest": true, "mass_weighted_distortion_angstrom_root_u": 1.5, "from the edges of 4H-SiC, eV": {"over_valence": 1.1, "under_conduction": 2.03}, "from the edges of amorphous SiO₂, eV": {"over_valence": 3.32, "under_conduction": 4.15}, "at the fixed atoms of charge 0": {"vertical_level_eV": 1.89, "relaxation_energy_eV": 0.79}, "at the fixed atoms of charge −1": {"vertical_level_eV": 0.39, "relaxation_energy_eV": 0.72}, "eV in a cell of twice the area": 1.11}}], "U = E(q+1) + E(q−1) − 2E(q), in eV, by q": {"+1": {"HSE06": 0.27, "HISS": 0.3, "TASK": -0.19}, "0": {"HSE06": 1.14, "HISS": 1.33, "TASK": 1.33, "r²SCAN": 1.26}}, "charge_states": [{"charge": "+2", "formation_energy_eV": {"HSE06": 5.68, "HISS": 5.45}, "in_HSE06": {"net_spin_moment_mu_B": 1, "atoms": [{"atom": "N283", "bonds_angstrom": {"C157": 1.429, "Si169": 1.733, "Si215": 1.797}, "bond_angles_degrees": [72.7, 140.5, 146.4], "iao_charge": -0.56}, {"atom": "Si142", "bonds_angstrom": {"C129": 1.802, "C126": 1.806, "C125": 1.809}, "bond_angles_degrees": [117.8, 119.0, 120.1], "iao_charge": 1.16, "iao_charge_in_the_clean_stack": 1.06}, {"atom": "C157", "bonds_angstrom": {"N283": 1.429, "Si169": 1.891, "Si170": 1.953, "Si175": 2.006}, "bond_angles_degrees": [61.1, 107.8, 109.3, 120.4, 122.1, 127.4], "iao_charge": -0.58, "iao_charge_in_the_clean_stack": -1.06}], "new_bonds_angstrom": {"C157–N283": 1.43, "Si169–N283": 1.73, "Si215–N283": 1.8}, "broken_bonds_angstrom": {"Si142–C157": 3.27}, "largest_move_of_a_host_atom_angstrom": {"within 5 Å": 0.87, "beyond": 0.46}, "hirshfeld_spins": {"N283": 0.42, "C157": 0.17, "Si170": 0.07}, "hyperfine_couplings_MHz": [{"atom": "Si170", "isotope": "Si-29", "isotropic": -71.0, "principal_values": [-101.1, -56.2, -55.7]}, {"atom": "N283", "isotope": "N-14", "isotropic": 22.5, "principal_values": [-3.3, -2.6, 73.5]}, {"atom": "Si175", "isotope": "Si-29", "isotropic": -23.1, "principal_values": [-46.9, -12.0, -10.5]}, {"atom": "C157", "isotope": "C-13", "isotropic": -11.5, "principal_values": [-32.1, -30.7, 28.4]}], "localised_orbitals": [{"eV": 0.07, "spin": "down", "filling": 0.0, "share_on_the_near_atoms": 0.83, "largest_shares": {"N283": 0.39, "C157": 0.17, "Si170": 0.08, "Si175": 0.07}}], "included_correction_for_periodic_images_eV": 0.25, "near_atoms_angstrom": {"N283": [0.27, 0.89, -0.31], "Si215": [0.25, 0.81, 1.49], "Si169": [0.13, 0.01, -1.8], "O250": [0.38, -0.77, 1.84], "C157": [0.6, 1.79, -1.37], "C162": [-1.6, -0.41, -2.23], "O232": [-1.07, 1.44, 2.15], "O278": [1.53, 1.72, 1.76], "C164": [1.45, -1.13, -2.32], "O222": [1.43, -2.78, -0.02], "O238": [-3.05, 0.72, -0.01], "O234": [3.13, -0.82, -0.07], "O241": [-2.3, -2.34, 0.02], "Si174": [-2.06, -2.17, -1.59], "Si167": [-2.87, 0.87, -1.63], "Si177": [1.08, -2.87, -1.64], "Si170": [-0.73, 3.22, -1.44], "O230": [-0.65, 3.54, 0.15], "Si175": [2.41, 2.64, -1.52], "Si142": [0.57, 1.86, -4.64], "C125": [-1.17, 1.36, -4.75], "C126": [1.88, 0.62, -4.79], "C129": [0.97, 3.59, -4.93]}}, "change of HSE06's formation energy in a cell of twice the area, eV": 0.21}, {"charge": "+1", "formation_energy_eV": {"HSE06": 5.37, "HISS": 5.3, "r²SCAN": 5.8}, "in_HSE06": {"net_spin_moment_mu_B": 0, "atoms": [{"atom": "N283", "bonds_angstrom": {"C157": 1.552, "Si169": 1.664, "Si215": 1.719}, "bond_angles_degrees": [74.0, 138.8, 146.9], "iao_charge": -0.84}, {"atom": "Si142", "bonds_angstrom": {"C126": 1.814, "C129": 1.817, "C125": 1.817}, "bond_angles_degrees": [115.6, 116.8, 118.9], "iao_charge": 1.14, "iao_charge_in_the_clean_stack": 1.06}, {"atom": "C157", "bonds_angstrom": {"N283": 1.552, "Si170": 1.863, "Si175": 1.917, "Si169": 1.937}, "bond_angles_degrees": [55.7, 106.9, 113.0, 119.3, 119.7, 125.9], "iao_charge": -0.67, "iao_charge_in_the_clean_stack": -1.06}], "new_bonds_angstrom": {"C157–N283": 1.55, "Si169–N283": 1.66, "Si215–N283": 1.72}, "broken_bonds_angstrom": {"Si142–C157": 3.03}, "largest_move_of_a_host_atom_angstrom": {"within 5 Å": 0.77, "beyond": 0.48}, "included_correction_for_periodic_images_eV": 0.01, "near_atoms_angstrom": {"N283": [0.26, 0.88, -0.33], "Si215": [0.23, 0.83, 1.39], "Si169": [0.13, 0.03, -1.76], "O250": [0.37, -0.75, 1.82], "C157": [0.62, 1.88, -1.46], "C162": [-1.59, -0.41, -2.24], "O232": [-1.09, 1.43, 2.13], "O278": [1.48, 1.76, 1.77], "C164": [1.45, -1.12, -2.32], "O222": [1.44, -2.78, -0.03], "O238": [-3.05, 0.72, -0.01], "O234": [3.16, -0.82, -0.08], "O241": [-2.3, -2.34, 0.01], "Si174": [-2.06, -2.16, -1.6], "Si167": [-2.85, 0.87, -1.63], "Si177": [1.09, -2.86, -1.65], "Si170": [-0.71, 3.19, -1.46], "O230": [-0.67, 3.55, 0.13], "Si175": [2.39, 2.61, -1.55], "Si142": [0.57, 1.85, -4.5], "C125": [-1.16, 1.36, -4.74], "C126": [1.88, 0.62, -4.79], "C129": [0.96, 3.57, -4.91]}}, "change of HSE06's formation energy in a cell of twice the area, eV": 0.09, "higher_forms_without_the_electronic_search": {"r²SCAN": [{"eV_higher": 0.09, "net_spin_moment_mu_B": 0, "new_bonds_angstrom": {"Si169–N283": 1.64, "Si215–N283": 1.66}}, {"eV_higher": 0.15, "net_spin_moment_mu_B": 0, "new_bonds_angstrom": {"C162–N283": 1.57, "Si169–N283": 1.67, "Si215–N283": 1.72}, "broken_bonds_angstrom": {"Si147–C162": 3.07}}, {"eV_higher": 2.65, "net_spin_moment_mu_B": 0, "new_bonds_angstrom": {"C164–N283": 1.33, "Si169–Si215": 2.47, "Si169–N283": 1.68}, "broken_bonds_angstrom": {"C164–Si169": 2.8}}]}}, {"charge": "0", "formation_energy_eV": {"HSE06": 5.33, "HISS": 5.45, "r²SCAN": 5.24}, "in_HSE06": {"net_spin_moment_mu_B": 1, "atoms": [{"atom": "N283", "bonds_angstrom": {"Si169": 1.691, "Si215": 1.692}, "bond_angles_degrees": [154.0], "iao_charge": -0.78}], "new_bonds_angstrom": {"Si169–N283": 1.69, "Si215–N283": 1.69}, "largest_move_of_a_host_atom_angstrom": {"within 5 Å": 0.17, "beyond": 0.04}, "hirshfeld_spins": {"N283": 0.72}, "hyperfine_couplings_MHz": [{"atom": "N283", "isotope": "N-14", "isotropic": 23.7, "principal_values": [-15.3, -14.0, 100.4]}, {"atom": "Si169", "isotope": "Si-29", "isotropic": 40.3, "principal_values": [38.6, 39.4, 42.8]}, {"atom": "Si215", "isotope": "Si-29", "isotropic": 36.0, "principal_values": [32.7, 37.3, 38.1]}, {"atom": "C162", "isotope": "C-13", "isotropic": 18.5, "principal_values": [13.5, 13.7, 28.5]}], "localised_orbitals": [{"eV": 1.55, "spin": "down", "filling": 0.0, "share_on_the_near_atoms": 0.94, "largest_shares": {"N283": 0.68}}], "included_correction_for_periodic_images_eV": 0.0, "near_atoms_angstrom": {"N283": [0.0, 0.0, 0.0], "Si169": [0.16, 0.19, -1.67], "Si215": [0.19, 0.49, 1.61], "O250": [0.52, -0.89, 2.41], "O278": [1.42, 1.53, 1.73], "O232": [-1.15, 1.21, 2.15], "C162": [-1.58, -0.34, -2.22], "C164": [1.44, -1.05, -2.3], "C157": [0.61, 1.95, -2.24], "O222": [1.41, -2.78, -0.02], "O238": [-3.06, 0.79, -0.03], "O234": [3.13, -0.82, -0.05], "O241": [-2.28, -2.4, 0.04], "Si174": [-2.03, -2.1, -1.57], "O230": [-0.5, 3.38, -0.03], "Si177": [1.08, -2.8, -1.65], "Si167": [-2.86, 0.92, -1.66]}}, "change of HSE06's formation energy in a cell of twice the area, eV": 0.0, "higher_forms_without_the_electronic_search": {"r²SCAN": [{"eV_higher": 3.29, "net_spin_moment_mu_B": 1, "new_bonds_angstrom": {"C164–N283": 1.41, "Si169–Si215": 2.45, "Si169–N283": 1.69, "Si177–N283": 1.98}, "broken_bonds_angstrom": {"C164–Si169": 2.79}}]}}, {"charge": "−1", "formation_energy_eV": {"HSE06": 6.43, "HISS": 6.94, "r²SCAN": 5.94}, "in_HSE06": {"net_spin_moment_mu_B": 0, "atoms": [{"atom": "N283", "bonds_angstrom": {"Si169": 1.599, "Si215": 1.601}, "bond_angles_degrees": [159.0], "iao_charge": -1.21}], "new_bonds_angstrom": {"Si169–N283": 1.6, "Si215–N283": 1.6}, "largest_move_of_a_host_atom_angstrom": {"within 5 Å": 0.21, "beyond": 0.09}, "localised_orbitals": [{"eV": 0.7, "spin": "both", "filling": 1.0, "share_on_the_near_atoms": 0.91, "largest_shares": {"N283": 0.62}}, {"eV": 0.8, "spin": "both", "filling": 1.0, "share_on_the_near_atoms": 0.91, "largest_shares": {"N283": 0.62}}], "included_correction_for_periodic_images_eV": 0.14, "near_atoms_angstrom": {"N283": [0.0, 0.1, 0.0], "Si169": [0.15, 0.17, -1.59], "Si215": [0.17, 0.52, 1.53], "O250": [0.52, -0.83, 2.43], "O278": [1.35, 1.63, 1.79], "C162": [-1.58, -0.35, -2.25], "O232": [-1.17, 1.22, 2.21], "C164": [1.44, -1.06, -2.32], "C157": [0.61, 1.94, -2.26], "O222": [1.42, -2.79, -0.03], "O238": [-3.09, 0.8, -0.03], "O234": [3.17, -0.83, -0.07], "Si174": [-2.02, -2.09, -1.58], "O241": [-2.29, -2.4, 0.02], "Si167": [-2.84, 0.9, -1.65], "Si177": [1.08, -2.79, -1.66], "O230": [-0.49, 3.4, -0.03]}}, "change of HSE06's formation energy in a cell of twice the area, eV": 0.01, "higher_forms_without_the_electronic_search": {"r²SCAN": [{"eV_higher": 4.0, "net_spin_moment_mu_B": 0, "new_bonds_angstrom": {"C164–N283": 1.49, "Si169–Si215": 2.44, "Si169–N283": 1.65, "Si177–N283": 1.84}, "broken_bonds_angstrom": {"C164–Si169": 2.71}}]}}], "to_add_to_HSE06's_formation_energies_eV": {"with O from amorphous SiO₂ that is in equilibrium with the element Si": -4.29}, "charges_tried_and_not_held": {"HSE06": {"+3": "a hole lay in the stack's own filled states, wholly or in part"}, "r²SCAN": {"+3": "a hole lay in the stack's own filled states, wholly or in part"}}, "agreement_of_the_functionals": {"formation_energies_of_one_sign": "4 of 4"}, "run_times": ["r²SCAN relaxation in our DFT code (282 atoms): 48 s on 16 vCPUs (AMD EPYC).", "search of the defect's forms with the learned potential PET-MAD, 2 runs (282 atoms): 228 to 554 s each on 16 vCPUs (AMD EPYC, Intel Xeon).", "r²SCAN single point with a search for lower states in our DFT code (282 atoms): 100 s on 16 vCPUs (AMD EPYC).", "r²SCAN rough single points on the proposed forms in our DFT code, 4 runs (282 atoms): 45 to 205 s each on 16 vCPUs (Intel Xeon, Intel Xeon 6975P-C).", "r²SCAN relaxation in our DFT code, 19 runs (282 atoms): 11 to 26 s each on one H100.", "relaxations with a learned potential, and not DFT, 6 runs (282 atoms): 7 to 14 s each on one shared H100.", "r²SCAN single point with a search for lower states in our DFT code, 6 runs (282 atoms): 11 to 26 s each on one H100.", "HSE06 relaxation in our DFT code (282 atoms): 221 s on 16 vCPUs (AMD EPYC).", "HSE06 single point with a search for lower states in our DFT code (282 atoms): 29 s on one H200.", "HSE06 relaxation in our DFT code, 10 runs (282 to 564 atoms): 14 to 70 s each on one H100.", "HSE06 single point with a search for lower states in our DFT code, 7 runs (282 atoms): 30 to 60 s each on one H100.", "HISS single point with a search for lower states in our DFT code, 4 runs (282 atoms): 46 to 90 s each on one H100.", "HISS single point with a search for lower states in our DFT code (282 atoms): 53 s on one H200.", "TASK single point with a search for lower states in our DFT code, 4 runs (282 atoms): 11 to 18 s each on one H100.", "TASK single point with a search for lower states in our DFT code (282 atoms): 84 s on 16 vCPUs (AMD EPYC).", "HSE06 relaxation in our DFT code (564 atoms): 32 s on one H200."]}